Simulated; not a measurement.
{"material": "amorphous SiO₂/largely crystalline HfO₂ with an oxide layer of 50% Mg and 50% Y", "family": "dipole layers between amorphous silica and largely crystalline hafnia", "design": {"dopant": "Mg", "codopant": "Y", "share": 50}, "added_cations_1e14_per_cm2": {"Mg": 3.63, "Y": 3.63}, "method": "Learned potentials made this structure. NEP89 quenched the two films, and PET-MAD relaxed them, and then, with every mass set to 25 u, melted the middle of the stack at 5000 K, held it at 3200 K for 4.5 ps, cooled it to 1400 K in 9 ps and then to 100 K, and relaxed it. r²SCAN at 500 eV (PAW, Γ point, dipole correction) then relaxed it for up to 12 steps, towards 0.12 eV/Å. Atoms tagged 0 stayed where the potentials put them, and those tagged 2 moved as one body. The undoped stacks' and crystalline oxides' values were calculated beforehand in the DFT code, with the same PAW files. A threshold shift is the vacuum step of a blank, which is the same stack with a layer of HfO₂, less this stack's.", "check_against_measurements": "This method missed its check: for six elements, differences between mean shifts were 0.32 V off, where 0.25 was allowed and predicting no change gives 0.44. That supports a large change's direction, and not its size. The other quantities are unchecked. Measured with Y alone, in other stacks: −0.14 V for 0.1 nm of its oxide, and −0.22 V for 0.7 nm (Zheng et al., IEEE Transactions on Electron Devices, 2022).", "limits": "There is no silicon channel, gate metal or fixed charge, and the layer was put at the interface by hand. The potentials have no explicit long-range electrostatics. PET-MAD's energies favour large dipoles more than r²SCAN's do, so it probably exaggerates differences between layers. The slab's free faces can set its gap. The melt's height is fixed by an assumed volume for each oxide, which the added thickness mostly repeats.", "note": "This is one small glass. Its step scatters from glass to glass by 0.6 to 1.2 V, depending on the layer, so only the mean of many is a prediction. A state's shares are as the DFT code divides it among the atoms, and another division would give other shares.", "zero_of_the_shifts": "The blank only adds HfO₂ to HfO₂, which should shift nothing, yet its vacuum step lies 0.26 ± 0.05 V from that of the stack with no layer, for an unknown cause. So the zero of these shifts is unsure by about that much, and those from the blank were mostly more negative than the measured ones.", "threshold_shift_of_all_cells_V": {"mean": -0.422, "standard_error": 0.072, "cells": 128, "mean_from_the_stack_with_no_layer": -0.158}, "r2SCAN": {"vacuum_step_hafnia_less_silica_eV": -1.842, "slab_gap_eV": 3.398, "highest_filled_state_shares": {"O": 0.94, "Si": 0.04, "Hf": 0.0, "Mg": 0.02, "Y": 0.0}, "lowest_empty_state_shares": {"O": 0.45, "Si": 0.0, "Hf": 0.52, "Mg": 0.0, "Y": 0.02}, "threshold_shift_V": 0.552, "largest_force_left_eV_per_angstrom": 0.091, "dopants": {"Mg": {"effective_coordination_number": 3.78, "oxygen_bond_angstrom": 1.982, "share_of_its_oxygens_on_Si": 0.71, "share_of_its_oxygens_on_Hf": 0.53}, "Y": {"effective_coordination_number": 5.21, "oxygen_bond_angstrom": 2.286, "share_of_its_oxygens_on_Si": 0.52, "share_of_its_oxygens_on_Hf": 0.71}}, "Si_O_Si_bridges": 36, "oxygens_on_one_Si": 24, "O_O_bonds": 0}, "structure_from_the_learned_potentials": {"cell_angstrom": [10.5, 10.5, 29.0], "elements": "O Si O Si O O O Si Si Si Si O O O O O O O Si O O O O O O O O Si Si O O O Si Si Si Si O O O O O Si O Si Si O O Si O O O Si Si Si O O Si O O O O O O O O O O Si Si O O Si O O O Hf Hf O O O O Hf Hf O O Hf O O O Hf Hf O Hf O O O O O O Hf Hf Hf O Hf Hf O O O O O O O O O Hf Hf Hf O O O O Hf Hf O O O Hf O O Hf O Hf Hf O Hf O O O O Hf O O O O O O O O O Mg O O Y O Mg O Mg Mg Y O Y Y", "tags": "000111001000100001110011001000101100001100001110000111111100111110111110122111221122221221111121112222111211111111122221222222111121212122122222111111111111111111", "positions_angstrom": [[5.39, 8.342, 5.957], [2.246, 3.444, 6.041], [2.34, 6.485, 8.025], [3.63, 8.065, 11.139], [8.873, 5.697, 10.397], [9.211, 8.306, 11.209], [1.194, 2.421, 5.323], [0.856, 8.887, 6.54], [9.022, 4.294, 9.556], [4.861, 2.137, 6.656], [2.404, 6.354, 6.396], [0.125, 1.775, 7.649], [0.219, 2.287, 12.512], [1.341, 10.381, 6.102], [5.27, 7.155, 8.273], [6.27, 3.005, 6.668], [5.158, 4.375, 8.516], [3.921, 2.969, 10.613], [1.101, 1.498, 11.48], [7.192, 6.73, 12.074], [3.773, 2.955, 5.749], [7.704, 4.504, 8.551], [8.612, 1.781, 14.403], [4.219, 3.579, 13.042], [3.962, 6.274, 6.027], [1.108, 8.76, 8.137], [2.551, 8.411, 9.992], [6.443, 4.4, 7.52], [5.823, 9.786, 6.571], [7.312, 9.922, 5.982], [7.835, 0.631, 11.325], [1.628, 7.661, 5.801], [4.935, 1.044, 15.905], [7.506, 2.188, 11.038], [0.986, 2.712, 8.629], [5.941, 8.342, 9.128], [6.418, 5.698, 6.528], [5.719, 9.681, 8.2], [0.439, 10.47, 11.247], [9.382, 3.513, 16.685], [4.353, 1.982, 8.207], [0.433, 1.247, 6.145], [5.031, 0.62, 6.097], [8.786, 10.09, 6.535], [10.345, 9.724, 15.09], [5.098, 8.406, 10.539], [3.347, 8.715, 12.584], [1.553, 7.498, 9.039], [9.752, 8.802, 6.272], [9.444, 0.815, 5.683], [1.853, 4.984, 5.706], [4.056, 2.279, 12.085], [1.547, 6.117, 11.447], [8.168, 7.091, 10.833], [9.972, 0.329, 16.204], [2.628, 1.391, 12.237], [6.644, 7.15, 13.569], [6.287, 2.42, 10.017], [0.121, 3.906, 9.276], [8.699, 10.322, 8.15], [7.432, 7.903, 9.59], [7.361, 3.005, 12.484], [7.718, 6.691, 14.697], [0.761, 6.616, 10.099], [1.46, 1.9, 9.94], [2.088, 3.343, 7.64], [1.382, 4.642, 11.846], [8.298, 3.237, 13.806], [4.91, 2.971, 9.358], [8.746, 2.926, 10.358], [6.564, 0.961, 15.64], [5.295, 6.881, 6.671], [7.037, 5.599, 17.267], [7.689, 0.497, 23.672], [7.361, 9.247, 21.859], [0.042, 4.188, 18.278], [5.338, 10.201, 18.779], [6.433, 3.883, 20.039], [10.13, 0.502, 23.622], [4.832, 9.254, 21.663], [5.135, 1.161, 12.509], [5.743, 4.371, 18.25], [0.999, 3.997, 22.148], [2.438, 3.996, 23.674], [4.879, 7.502, 23.621], [8.835, 5.747, 23.248], [4.622, 0.974, 17.482], [7.689, 3.997, 23.677], [2.112, 2.247, 21.86], [7.817, 2.342, 19.652], [0.13, 8.981, 12.502], [9.397, 4.394, 14.035], [5.232, 4.232, 14.576], [3.616, 0.488, 19.826], [2.439, 0.496, 23.674], [1.355, 2.488, 17.935], [4.222, 10.435, 15.045], [6.587, 0.669, 20.026], [7.361, 2.249, 21.861], [3.584, 5.747, 23.249], [3.584, 9.246, 23.248], [6.249, 3.999, 22.149], [4.4, 2.572, 15.531], [2.92, 5.625, 19.739], [8.508, 5.386, 15.956], [2.111, 9.247, 21.86], [6.93, 2.719, 17.791], [7.165, 3.863, 14.92], [1.03, 7.153, 12.666], [1.517, 4.036, 20.067], [6.299, 8.962, 17.637], [8.924, 1.211, 18.368], [4.627, 4.996, 16.356], [10.042, 5.977, 17.198], [2.559, 2.189, 19.653], [0.998, 0.497, 22.149], [8.835, 2.248, 23.25], [10.13, 4.003, 23.618], [10.084, 2.254, 21.664], [0.036, 8.233, 15.723], [7.69, 7.497, 23.673], [0.999, 7.498, 22.146], [8.834, 9.247, 23.248], [2.439, 7.496, 23.672], [10.083, 9.256, 21.662], [10.082, 5.756, 21.663], [2.362, 9.336, 19.657], [1.89, 5.493, 17.96], [3.795, 3.592, 18.773], [1.151, 7.403, 17.113], [2.111, 5.746, 21.859], [8.308, 1.754, 16.502], [6.248, 7.497, 22.148], [1.876, 7.353, 19.997], [6.248, 0.497, 22.147], [4.683, 6.074, 18.886], [7.362, 5.746, 21.862], [10.13, 7.502, 23.619], [1.106, 9.164, 18.088], [3.584, 2.246, 23.25], [4.834, 2.253, 21.665], [4.879, 4.001, 23.621], [4.88, 0.499, 23.62], [4.832, 5.756, 21.664], [2.094, 4.778, 14.771], [1.175, 9.904, 14.101], [3.904, 8.691, 18.616], [6.316, 8.696, 13.631], [9.185, 3.826, 19.528], [8.947, 10.079, 9.986], [3.198, 6.474, 11.459], [1.139, 0.588, 19.944], [2.924, 6.723, 13.998], [2.848, 7.44, 16.062], [0.739, 3.912, 13.443], [9.236, 9.539, 13.861], [3.126, 10.385, 13.528], [0.2, 0.487, 18.112], [6.936, 0.187, 13.445], [5.239, 6.248, 13.927], [2.781, 3.799, 16.569], [4.999, 7.388, 17.122]]}, "structure_after_r2SCAN": {"cell_angstrom": [10.5, 10.5, 29.0], "elements": "O Si O Si O O O Si Si Si Si O O O O O O O Si O O O O O O O O Si Si O O O Si Si Si Si O O O O O Si O Si Si O O Si O O O Si Si Si O O Si O O O O O O O O O O Si Si O O Si O O O Hf Hf O O O O Hf Hf O O Hf O O O Hf Hf O Hf O O O O O O Hf Hf Hf O Hf Hf O O O O O O O O O Hf Hf Hf O O O O Hf Hf O O O Hf O O Hf O Hf Hf O Hf O O O O Hf O O O O O O O O O Mg O O Y O Mg O Mg Mg Y O Y Y", "tags": "000111001000100001110011001000101100001100001110000111111100111110111110122111221122221221111121112222111211111111122221222222111121212122122222111111111111111111", "positions_angstrom": [[5.39, 8.342, 5.957], [2.246, 3.444, 6.041], [2.34, 6.485, 8.025], [3.627, 7.998, 11.12], [8.872, 5.647, 10.41], [9.188, 8.246, 11.185], [1.194, 2.421, 5.323], [0.856, 8.887, 6.54], [9.018, 4.262, 9.547], [4.861, 2.137, 6.656], [2.404, 6.354, 6.396], [0.125, 1.775, 7.649], [0.202, 2.212, 12.486], [1.341, 10.381, 6.102], [5.27, 7.155, 8.273], [6.27, 3.005, 6.668], [5.158, 4.375, 8.516], [3.911, 2.926, 10.609], [1.082, 1.429, 11.445], [7.155, 6.65, 12.045], [3.773, 2.955, 5.749], [7.704, 4.504, 8.551], [8.566, 1.643, 14.316], [4.08, 3.507, 13.046], [3.962, 6.274, 6.027], [1.108, 8.76, 8.137], [2.53, 8.406, 10.01], [6.443, 4.4, 7.52], [5.823, 9.786, 6.571], [7.312, 9.922, 5.982], [7.811, 0.586, 11.27], [1.628, 7.661, 5.801], [4.886, 0.873, 15.828], [7.494, 2.146, 10.989], [0.986, 2.712, 8.629], [5.941, 8.342, 9.128], [6.418, 5.698, 6.528], [5.719, 9.681, 8.2], [0.409, 10.409, 11.2], [9.291, 3.33, 16.613], [4.353, 1.982, 8.207], [0.433, 1.247, 6.145], [5.031, 0.62, 6.097], [8.786, 10.09, 6.535], [10.284, 9.506, 15.029], [5.086, 8.399, 10.532], [3.331, 8.589, 12.582], [1.553, 7.498, 9.039], [9.752, 8.802, 6.272], [9.444, 0.815, 5.683], [1.853, 4.984, 5.706], [4.008, 2.209, 12.071], [1.555, 6.032, 11.38], [8.14, 7.035, 10.819], [9.884, 0.114, 16.127], [2.605, 1.274, 12.193], [6.593, 7.036, 13.546], [6.277, 2.403, 9.985], [0.121, 3.906, 9.276], [8.699, 10.322, 8.15], [7.414, 7.846, 9.579], [7.335, 2.969, 12.426], [7.651, 6.551, 14.676], [0.749, 6.587, 10.067], [1.453, 1.876, 9.927], [2.088, 3.343, 7.64], [1.408, 4.56, 11.801], [8.263, 3.117, 13.761], [4.9, 2.968, 9.354], [8.747, 2.872, 10.315], [6.506, 0.77, 15.536], [5.295, 6.881, 6.671], [6.927, 5.383, 17.2], [7.499, 0.244, 23.565], [7.17, 8.994, 21.752], [-0.064, 3.972, 18.208], [5.231, 9.97, 18.667], [6.298, 3.637, 19.949], [9.939, 0.249, 23.514], [4.642, 9.0, 21.556], [5.123, 1.133, 12.512], [5.634, 4.134, 18.164], [0.808, 3.744, 22.04], [2.248, 3.743, 23.567], [4.689, 7.249, 23.514], [8.644, 5.494, 23.14], [4.599, 0.815, 17.412], [7.498, 3.744, 23.569], [1.921, 1.994, 21.753], [7.699, 2.099, 19.568], [0.141, 8.876, 12.426], [9.335, 4.291, 14.0], [5.205, 4.08, 14.528], [3.493, 0.263, 19.704], [2.248, 0.243, 23.567], [1.249, 2.26, 17.836], [4.101, 10.266, 15.036], [6.466, 0.416, 19.933], [7.171, 1.996, 21.753], [3.393, 5.494, 23.142], [3.394, 8.993, 23.14], [6.058, 3.746, 22.042], [4.378, 2.408, 15.46], [2.825, 5.365, 19.648], [8.437, 5.235, 15.921], [1.92, 8.994, 21.752], [6.855, 2.514, 17.7], [7.123, 3.688, 14.89], [1.028, 7.043, 12.616], [1.381, 3.792, 19.971], [6.219, 8.755, 17.539], [8.814, 0.981, 18.29], [4.517, 4.808, 16.268], [9.94, 5.793, 17.194], [2.424, 1.949, 19.558], [0.807, 0.244, 22.041], [8.644, 1.995, 23.142], [9.939, 3.75, 23.511], [9.893, 2.001, 21.556], [-0.018, 8.005, 15.641], [7.499, 7.244, 23.566], [0.808, 7.244, 22.039], [8.644, 8.994, 23.141], [2.248, 7.243, 23.565], [9.892, 9.003, 21.555], [9.892, 5.503, 21.555], [2.266, 9.098, 19.57], [1.813, 5.252, 17.861], [3.675, 3.371, 18.691], [1.081, 7.178, 17.049], [1.921, 5.493, 21.752], [8.237, 1.567, 16.419], [6.058, 7.244, 22.041], [1.779, 7.102, 19.873], [6.057, 0.244, 22.04], [4.586, 5.841, 18.806], [7.171, 5.493, 21.754], [9.939, 7.249, 23.511], [1.035, 8.946, 17.992], [3.393, 1.993, 23.142], [4.643, 2.0, 21.558], [4.688, 3.748, 23.513], [4.689, 0.246, 23.513], [4.642, 5.503, 21.557], [1.935, 4.663, 14.763], [1.132, 9.733, 14.074], [3.815, 8.458, 18.528], [6.266, 8.581, 13.603], [9.07, 3.582, 19.44], [8.995, 10.075, 9.977], [3.203, 6.396, 11.363], [1.008, 0.346, 19.855], [2.875, 6.558, 13.962], [2.79, 7.239, 16.017], [0.67, 3.865, 13.382], [9.205, 9.367, 13.777], [3.065, 10.256, 13.494], [0.082, 0.238, 18.034], [6.938, 0.055, 13.353], [5.202, 6.118, 13.892], [2.676, 3.579, 16.463], [4.936, 7.16, 17.046]]}, "run_times": ["melt and quench of 2 cells with the learned potential PET-MAD, 64 runs (162 atoms): 3,751 to 5,517 s each on 4 vCPUs (AMD EPYC).", "r²SCAN relaxation, 128 runs (162 atoms): 134 to 1,151 s each on 16 vCPUs (AMD EPYC, Intel Xeon).", "HSE06 single point, 4 runs (162 atoms): 426 to 586 s each on 16 vCPUs (AMD EPYC)."]}